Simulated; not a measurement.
{"formula": "Er2NiAs2", "space_group": "P6_3/mmc", "property": "surface energy and work function", "of": {"face": "(1 0 -1 0)", "terminations": ["As (out of Er2As), with 2 Er (out of Er2As) at 1.17 Å and Ni2As2 at 2.34 Å beneath it as cut", "As (out of Er2As), with 2 Er (out of Er2As) at 1.17 Å and Ni2As2 at 2.34 Å beneath it as cut"]}, "method": {"name": "r²SCAN on a slab", "program": "our DFT code", "known_error": "In our r²SCAN tests, work functions were 0.2 eV too low on average and up to 0.7 (37 faces of 16 crystals), and five elements' mean surface energies within 21% of measurement; compounds' are untested."}, "notes": ["The slab has no spin, so any moment that Ni would take up at the face is left out.", "The surface stress is rough: in our test on one face of a metal, it went from 0.8 to 1.9 N/m with the mesh and the thickness.", "The cut isn't flat, but goes round some atoms.", "The cut breaks 14.1 Er–As (2.86 to 2.99 Å), 7.0 Er–Ni (2.99 Å) and 7.0 Ni–As (2.34 Å) bonds per nm², for the two new faces together.", "The slab's two sides end in the same planes, but their atoms may lie differently, so its energy and stress are their means, and any pair of numbers has one for each.", "The slab is bare and stoichiometric. A learned potential (PET-OMat) chose its cut and starting positions, from which r²SCAN relaxed it. A reconstruction may have been missed, and no other thickness was tried.", "The remaining notes are on the crystal's structure and ground state.", "Er is calculated as trivalent, with its 4f electrons held in the core, so their moment and levels are left out. Its PAW file is pslibrary's, regenerated with an added f projector that was set by agreement with VASP."], "caution": "Some of these results are doubtful; see the notes after them.", "structure": {"cell": {"a": 4.049, "c": 14.034}, "sites": [["Er", "4f", "1/3", "2/3", 0.6175], ["Ni", "2b", 0, 0, 0.25], ["As", "2a", 0, 0, 0], ["As", "2c", "1/3", "2/3", 0.25]], "relaxed_in": "r²SCAN", "starting_structure": "a calculated one from the Materials Project", "slab": {"atoms": 60, "thickness_A": 10.5, "surface_cell": {"a": 8.1, "b": 14.61, "gamma": 73.9}}}, "values": {"mean_surface_energy_J_per_m2": 1.37, "work_function_eV": [3.9, 3.92], "mean_tensile_surface_stress_averaged_over_directions_N_per_m": 0.8, "outer_atoms_move_out_from_slab_middle_A": [{"As": -0.13}, {"As": -0.13}]}, "ground_state": {"method": "r²SCAN", "program": "our DFT code", "energy_above_hull_meV_per_atom": 27, "magnetic_order_without_4f_moments": "none"}, "notes_on_the_results": {"notes": ["Relaxing forms new Ni–As bonds of 2.38 Å in place of severed ones, and doubles the face's cell.", "It moves Ni atoms by up to 1.0 Å, so the values are of a face that has rearranged, and may no longer end as it was cut."]}, "run_times": {"this_property": ["The learned potential PET-OMat, first guess at the structure, which DFT may not use (10 atoms): 10 s on 4 vCPUs (AMD EPYC).", "The learned potential PET-OMat, screening and relaxations of candidate slabs, 3 runs (at most 112 atoms): from 37 s (1 face) to 4.7 min (14 faces) on 16 vCPUs, summing to 7.2 min.", "Our DFT code, r²SCAN relaxation in a fixed cell, 4 runs (cell with vacuum): from 20 s (10 atoms, 81 k-points, 4 steps) to 5.6 min (60 atoms, 15 k-points, 6 steps) on 16 vCPUs (Intel Xeon), summing to 9.8 min.", "Our DFT code, r²SCAN single point, 5 runs: from 26 s (20 atoms, 112 k-points, cell with vacuum) to 3.8 min (60 atoms, 28 k-points, cell with vacuum) on 16 vCPUs, summing to 9.6 min.", "Our DFT code, r²SCAN single point, 3 runs (10 atoms): from 33 s (980 k-points) to 4.1 min (1,134 k-points) on 4 vCPUs (Intel Xeon), summing to 5.7 min.", "Together these used 7.5 vCPU-hours.", "These runs were for 4 cuts of its faces together."]}}